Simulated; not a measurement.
{"formula": "CeB6", "space_group": "Pm-3m", "property": "sound speeds, the Debye temperature, and rough estimates of the thermal conductivity", "method": {"name": "Christoffel's equation for sound, starting from the crystal as relaxed in BLYP", "program": "dft", "run_in": "BLYP", "by_quantity": ["Debye temperature, longitudinal speed of sound, transverse speed of sound: BLYP, from the elastic constants"], "in_general": "The elastic constants, from strained cells in the ground state's own method, give the speeds and the Debye temperature. Cahill's model gives the conductivity of a glass, and Slack's formula a rough one for the crystal, with no scattering calculated and the anharmonicity guessed from Poisson's ratio. In our test on 51 measured crystals, with r²SCAN's elastic constants, Slack's was typically off by a factor of 2.6, either way. The ground state's own program gives the stresses. Our own scripts fit the elastic constants to them, and apply the published formulas."}, "values": {"longitudinal_sound_speed_of_a_polycrystal_in_km/s": 8.18, "shear_sound_speed_of_a_polycrystal_in_km/s": 5.0, "Debye_mean_of_the_sound_speeds_in_km/s": 5.35, "highest_sound_speed_in_any_direction_in_km/s": 9.75, "lowest_sound_speed_in_any_direction_in_km/s": 4.02, "acoustic_impedance_of_a_polycrystal_in_MRayl": 38.8, "Debye_temperature_from_the_elastic_constants_in_K": 734, "least_lattice_thermal_conductivity_at_300_K_by_Cahill's_model_in_W/(m_K)": 1.55, "lattice_thermal_conductivity_at_300_K_by_Slack's_formula_in_W/(m_K)": null}, "structure": {"cell": {"a": 4.155}, "sites": [["Ce", "1a", 0, 0, 0], ["B", "6f", 0.1991, 0.5, 0.5]], "relaxed_in": "BLYP", "starting_structure": "a measured one from the Crystallography Open Database"}, "notes_on_the_results": {"notes": ["Sound, from the elastic constants by the DFT code's BLYP: in a polycrystal 8.18 km/s lengthwise and 5.00 in shear, from a bulk modulus of 159 GPa, a shear modulus of 119 GPa and a density of 4.75 g/cm³. Its acoustic impedance is 38.8 MRayl.", "The three waves' speeds in km/s are 9.75, 4.02 and 4.02 along a. Over all directions they range from 4.02 to 9.75.", "Debye temperature: 734 K, from a mean speed of 5.35 km/s, which is over the single crystal's directions and weights the slowest waves most.", "Cahill's model gives 1.55 W/(m K) at 300 K for the conductivity that its lattice would have as a glass, which is roughly the least that it could have.", "In BLYP it is a metal, whose electrons carry and scatter heat, so Slack's estimate is left out."]}, "run_times": {"this_calculation": ["BLYP relaxation in a fixed cell for the elastic constants, 5 runs (14 atoms, 2,048 k-points, spin-polarised): from 24 s (3 steps) to 3.4 min (6 steps) on 16 vCPUs, summing to 9.3 min."]}}